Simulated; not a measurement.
{"formula": "CaLaNi2P2", "space_group": "P-3m1", "property": "optical response and colour of a metal", "method": {"name": "r²SCAN", "program": "dft", "known_error": "In our tests on 21 metals, its reflectance near 633 nm missed the measured one by 4 percentage points in the median, but by 19 to 28 in copper, TiN and AuAl₂, and in an earlier test by 38 in VN."}, "notes": ["The spectrum is that of independent particles, without local fields or spin–orbit coupling. The free electrons' damping isn't calculated, but taken as 0.1 eV. The transitions between bands are smeared by 0.1 eV, and their lifetimes, which would smooth peaks and dips, are left out.", "A reflectance is a flat surface's at normal incidence, and the colour is that of its mirror reflection in daylight. They and ε are means over polarisations. The film is free-standing and has that mean ε, and the sunlight is AM1.5G. The sphere is far smaller than the wavelength, and a value for a range is a mean over photon energy. The dip is the lowest clear local minimum from 390 to 750 nm, and its place is only rough.", "r²SCAN misplaces the f levels of La, so the transitions from or to them are unreliable.", "The lowest plasmon is taken as the first energy at which ε₁ rises through zero with an ε₂ under 2, or under 5 if that zero is sharp. The strongest peak of energy loss can lie far higher. Over 8 eV ε₁ often grazes zero, so the plasmon can be many eV wide, and another zero could have counted. Its energy hasn't been tested against measurement."], "structure": {"cell": {"a": 3.928, "c": 8.271}, "sites": [["Ca", "1a", 0, 0, 0], ["La", "1b", 0, 0, 0.5], ["Ni", "2d", "1/3", "2/3", 0.2494], ["P", "2d", "1/3", "2/3", 0.7562]], "relaxed_in": "r²SCAN", "starting_structure": "a calculated one from the Alexandria database"}, "values": {"unscreened_plasma_energy_of_free_electrons_eV": 3.61, "least_unscreened_plasma_energy_over_polarisations_eV": 0.73, "polarisation_of_plasmon_and_onset": "across c", "lowest_plasmon_eV": 14.85, "interband_onset_eV": null, "reflectance_percent": {"450 nm": 30, "550 nm": 49, "633 nm": 44, "650 nm": 42}, "permittivity_at_633_nm": {"ε1": 4.9, "ε2": 15}, "dip_in_reflectance": {"wavelength_nm": 470, "reflectance_percent": 29}, "interband_ε2": {"0.5 eV": 40, "0.75 eV": 30, "1 eV": 17, "1.25 eV": 10, "1.5 eV": 7.4, "2 eV": 15, "3 eV": 8.0, "5 eV": 6.2}, "colour_CIELAB": {"L*": 74, "a*": -5, "b*": 19, "C*": 20}, "sunlight_absorbed_by_an_opaque_piece_percent": 52, "daylight_through_a_10_nm_film_percent": 37, "width_of_hyperbolic_range_eV": 0.13, "absorption_of_a_small_sphere_in_water_um2_per_um3": {"400 to 700 nm": 21, "700 to 1350 nm": 9.3}, "mean_interband_ε2_from_800_to_2500_nm": 19}, "ground_state": {"method": "r²SCAN", "program": "dft", "energy_above_hull_meV_per_atom": 0, "magnetic_order": "none"}, "notes_on_the_results": {"notes": ["The free electrons' plasma energy is 3.61 eV (4.4 across c and 0.7 along c). The plasmon is given for light polarised across c, where the crystal conducts best. That polarisation's ε₁ first rises through zero at 1.63 eV, but with an ε₂ of 7.8 that is too damped to count as a plasmon. The lowest zero that is sharp, or has little loss, is the plasmon at 14.85 eV.", "Up to 8 eV, the mean ε₂ of the transitions between bands has local peaks of 40 at 0.5 eV, 15 at 2.0 eV and 7.5 at 6.7 eV. For light polarised across c, the ε₂ of the transitions between bands is already over 1 at 0.3 eV, the lowest energy that is looked at, so no onset is given. A clear window, in which it stays under 1 just above the plasmon, is looked for only where the plasmon lies under 5 eV.", "At 633 nm, depending on the polarisation, it reflects 44% across c and 46% along c, a contrast of 2 points.", "Between 0.5 and 5 eV, a small sphere of it in water absorbs with its most prominent peak at 2.45 eV, where its cross-section for each volume is 34 μm² per μm³ and ε is −1.3 + 5.6i for the polarisation that absorbs most. By 5 eV that cross-section has risen further, to 47. The sphere's plasmon needs ε₁ near −3.5 and a small ε₂.", "From 1.23 eV to 1.36 eV the crystal is hyperbolic: ε₁ is negative for one polarisation and positive for another, and in both larger in size than ε₂. The loss matters least at 1.33 eV, where ε is −9.8 + 8.8i across c and 10 + 9.4i along c. Its lower end is set by the positive ε₁, and just beyond it ε is 9.6 + 9.6i along c. Its upper end is set by the negative ε₁, and just beyond it ε is −8.1 + 8.2i across c."]}, "run_times": {"this_property": ["r²SCAN single point with independent-particle optics (6 atoms, 576 k-points, 60 empty bands, k·p interpolation between the k-points): 20 min on 4 vCPUs (AMD EPYC)."]}}